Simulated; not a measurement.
{"formula": "InAl7N8", "space_group": "Cm", "property": "surface energy and band edges", "of": {"face": "(0 0 1)", "terminations": ["InAlN2, with Al2N2 at 0.97 Å beneath it as cut", "Al2N, with N at 0.13 Å beneath it as cut"]}, "method": {"name": "r²SCAN on a slab, with HSE06 for the band edges that are marked so", "program": "dft", "known_error": "In our tests on ten faces, ionisation energies were on average 0.4 eV off in HSE06 and 0.8 in r²SCAN, and up to 1.1 and 1.7 too low (MgO), and seven faces' affinities 0.3 and 0.4 eV off on average, and up to 0.9 and 1.2; the surface energy is untested."}, "notes": ["The band edges are the crystal's own, and leave out the face's states in the gap, which either side may hold.", "The cut breaks 9.3 Al–N (1.89 to 1.94 Å) and 3.1 In–N (2.08 Å) bonds per nm², for the two new faces together.", "The slab's two sides differ, so its energy and stress are their means, and any pair of numbers is in the order of the terminations.", "The slab is bare and stoichiometric. A learned potential (PET-OMat) chose its cut and starting positions, from which r²SCAN relaxed it, with its middle held. A reconstruction may have been missed.", "The remaining notes are on the crystal's structure and ground state.", "The gap in r²SCAN is typically 20 to 30% too narrow, by our tests."], "caution": "Some of these results are doubtful; see the notes after them.", "structure": {"cell": {"a": 10.17, "b": 6.314, "c": 7.463, "beta": 132.77}, "sites": [["In", "2a", 0, 0, 0], ["Al", "2a", 0.0872, 0, 0.6678], ["Al", "2a", 0.5007, 0, 0.0077], ["Al", "2a", 0.5767, 0, 0.6676], ["Al", "4b", 0.2497, 0.2528, 0.5039], ["Al", "4b", 0.3372, 0.2498, 0.1753], ["N", "2a", 0.2086, 0, 0.0022], ["N", "2a", 0.277, 0, 0.6696], ["N", "2a", 0.6919, 0, 0.0059], ["N", "2a", 0.7505, 0, 0.6437], ["N", "4b", 0.0273, 0.2674, 0.1858], ["N", "4b", 0.4389, 0.2528, 0.5055]], "relaxed_in": "r²SCAN", "starting_structure": "an ordered model of a disordered alloy, made by putting other elements into a structure from the Materials Project or the Crystallography Open Database and relaxing it with the learned potential PET-OMat", "slab": {"atoms": 48, "thickness_A": 16.4, "surface_cell": {"a": 5.99, "b": 5.99, "gamma": 116.3}}}, "values": {"mean_surface_energy_J_per_m2": 2.08, "ionisation_energy_eV": [5.55, 6.27], "electron_affinity_eV": [1.77, 2.49], "ionisation_energy_hse06_eV": [5.92, 6.75], "electron_affinity_hse06_eV": [1.39, 2.22], "filled_surface_states_above_valence_top_eV": 0.54, "empty_surface_states_below_conduction_bottom_eV": 1.52, "mean_tensile_surface_stress_averaged_over_directions_N_per_m": -0.9, "outer_atoms_move_out_from_slab_middle_A": [{"In": 0.04, "N": {"least": -0.16, "greatest": -0.05}, "Al": -0.35}, {"Al": -0.31, "N": -0.15}]}, "ground_state": {"method": "r²SCAN", "program": "dft", "energy_above_hull_meV_per_atom": 46, "magnetic_order": "none"}, "notes_on_the_results": {"notes": ["The surface stress isn't converged with thickness: a thinner slab gives -0.6 N/m."]}, "run_times": {"this_property": ["The learned potential PET-OMat, first guess at the structure, which DFT may not use (16 atoms): 8 s on 4 vCPUs (AMD EPYC).", "The learned potential PET-OMat, screening and relaxations of candidate slabs, 4 runs (at most 128 atoms): from 80 s (1 face) to 6.4 min (14 faces) on 16 vCPUs, summing to 13 min.", "r²SCAN single point, 17 runs: from 11 s (64 atoms, 4 k-points, cell with vacuum) to 4.1 min (80 atoms, 90 k-points, cell with vacuum) on 16 vCPUs (AMD EPYC), summing to 19 min.", "r²SCAN single point, 6 runs: from 11 s (16 atoms, 80 k-points) to 18 s (32 atoms, 9 k-points, cell with vacuum) on 4 vCPUs (AMD EPYC), summing to 83 s.", "r²SCAN relaxation in a fixed cell, 7 runs (cell with vacuum): from 11 s (32 atoms, 9 k-points, 5 steps) to 2.4 min (80 atoms, 42 k-points, 5 steps) on 16 vCPUs (AMD EPYC), summing to 5.0 min.", "r²SCAN single point with band energies, 2 runs (cell with vacuum): 37 s (48 atoms, 16 k-points, bands at 24 k-points) and 58 s (96 atoms, 8 k-points, bands at 17 k-points) on 16 vCPUs (AMD EPYC).", "r²SCAN single point with band energies, 2 runs (16 atoms, bands at 1 k-point): 8 s (32 k-points) and 8 s (45 k-points) on 4 vCPUs (AMD EPYC).", "HSE06 single point (16 atoms, 32 k-points): 21 s on 16 vCPUs (Intel Xeon).", "HSE06 single point, 3 runs (cell with vacuum): from 2.2 min (32 atoms, 9 k-points) to 26 min (48 atoms, 16 k-points) on 16 vCPUs (AMD EPYC), summing to 38 min.", "Together these used 21 vCPU-hours.", "These runs were for 5 cuts of its faces together."]}}